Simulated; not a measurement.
{"material": "amorphous Y₀.₈Ga₀.₂O₁.₅ on GaN", "family": "amorphous insulators on GaN and silicon carbide", "design": {"channel": "GaN", "host": "Y", "guest": "Ga", "share": 0.2, "nitrogen": 0}, "what": "one cell of amorphous Y₀.₈Ga₀.₂O₁.₅", "formula": "Ga8Y32O60", "method": "Quenched from the melt with the learned potential PET-MAD, which also gave the vibrations, and relaxed with its cell in r²SCAN (our DFT code). The gap with vibrations is from one snapshot, so its difference from the gap at rest is noisy. A gap is at Γ. It passes over one filled level for every 20 anions, and up to as many empty ones that are spread over fewer than ten atoms. The optical permittivity is from r²SCAN in VASP.", "check_against_measurements": {"summary": "Barriers for holes were compared with 18 photoemission values from three groups, mostly of simple oxides on GaN. A change of insulator within one group's values was 0.63 eV off, against 1.03 eV for predicting no change, but among the metal oxides alone it was hardly better than predicting no change. Barriers for electrons failed the same check (1.6 eV off, no better than no change), and oxynitrides, the interface's own dipole and the other properties are unchecked.", "properties": {"barrier for holes": {"bar": "missed, with an error in a change of 0.63 eV, where 0.5 was allowed and predicting no change gives 1.03", "least_change_taken_as_resolved": "0.65 eV"}}, "failed": {"barrier for electrons": "an error in a change of 1.63 eV, against a bar of 0.50 and 1.60 for predicting no change"}}, "known_limit": "Against 12 measured cases on GaN and SiC, ten of this method's conduction edges were within about 0.8 eV, as often high as low. MgO's was about 3 eV too low, and that of an oxide of Al and Ti 1.5 eV too high. So a change in the barrier for electrons between insulators was no better than predicting none.", "caveats": ["By our own rule, a cell is partly crystallised if its cations' strongest Bragg peak is over half a perfect crystal's. Glassy ones have 0.15 to 0.4 of it, and some lie between.", "The hybrid's gaps of these glasses can miss those of real films by about 2 eV either way. Silica's is 9.9 eV against a measured 8.9 (Afanas'ev and Stesmans, 2000), and MgO's barriers on GaN are 2.3 eV for holes and 0.1 for electrons, against a measured 1.2 and 2.8 (Supardan and colleagues, 2019)."], "quench_ps": 13.8, "partly_crystallised": false, "density_g_cm3": 4.851, "optical_permittivity_zz": 3.637, "gap_ev": {"r2scan": 3.771, "hse06": 4.768, "dielectric_dependent_pbe0": 5.723, "dielectric_dependent_pbe0_with_vibrations": 5.367}, "cations": {"Ga": {"anions_around": 4.25, "median_bond_angstrom": 1.858}, "Y": {"anions_around": 6.094, "median_bond_angstrom": 2.284}}, "largest_force_left_ev_angstrom": 0.034, "structure_from_learned_potential": {"lattice_angstrom": [[11.446, 0.0, 0.0], [0.0, 11.446, 0.0], [0.0, 0.0, 11.446]], "sites_fractional": [["O", 0.5406, 0.6356, 0.5115], ["Y", 0.4063, 0.2576, 0.5893], ["O", 0.7312, 0.1952, 0.7602], ["O", 0.6706, 0.3173, 0.4327], ["Y", 0.2218, 0.8831, 0.0967], ["Y", 0.3413, 0.6826, 0.4929], ["O", 0.8848, 0.4876, 0.1676], ["Y", 0.2548, 0.6093, 0.184], ["O", 0.4901, 0.6778, 0.7717], ["O", 0.1404, 0.9829, 0.2452], ["Y", 0.9744, 0.9597, 0.9587], ["O", 0.2713, 0.555, 0.3654], ["Y", 0.4017, 0.5113, 0.7905], ["O", 0.7797, 0.0486, 0.4561], ["O", 0.2878, 0.7827, 0.2921], ["Ga", 0.4157, 0.8706, 0.2601], ["Y", 0.0934, 0.1769, 0.5442], ["Y", 0.6629, 0.3766, 0.8373], ["O", 0.8006, 0.5647, 0.4579], ["Y", 0.928, 0.2311, 0.8508], ["O", 0.843, 0.8403, 0.0326], ["O", 0.7312, 0.5373, 0.9338], ["Y", 0.1075, 0.6643, 0.922], ["Ga", 0.5614, 0.3528, 0.3131], ["O", 0.4561, 0.3803, 0.4378], ["O", 0.4279, 0.5474, 0.1476], ["O", 0.9, 0.3018, 0.4956], ["O", 0.0109, 0.9996, 0.4989], ["O", 0.0227, 0.6633, 0.3522], ["Y", 0.488, 0.0893, 0.1172], ["Y", 0.7941, 0.7254, 0.892], ["O", 0.3619, 0.183, 0.0132], ["Ga", 0.8686, 0.4724, 0.0071], ["O", 0.4188, 0.0292, 0.2967], ["O", 0.9426, 0.789, 0.5493], ["O", 0.4574, 0.942, 0.7679], ["O", 0.2086, 0.8267, 0.5512], ["O", 0.7889, 0.3124, 0.974], ["O", 0.2898, 0.117, 0.4971], ["Y", 0.3337, 0.9673, 0.6069], ["Y", 0.6644, 0.679, 0.3649], ["Y", 0.7417, 0.197, 0.5619], ["Ga", 0.1274, 0.3964, 0.9496], ["O", 0.9336, 0.6284, 0.9902], ["O", 0.5251, 0.3931, 0.6891], ["O", 0.3138, 0.3072, 0.2579], ["Y", 0.9249, 0.6889, 0.176], ["O", 0.6266, 0.0429, 0.9868], ["Y", 0.4478, 0.8038, 0.9112], ["Y", 0.2501, 0.1346, 0.3108], ["O", 0.1802, 0.0447, 0.6983], ["O", 0.6533, 0.038, 0.2231], ["O", 0.9779, 0.4246, 0.8986], ["O", 0.5507, 0.2746, 0.1732], ["O", 0.308, 0.5574, 0.6271], ["O", 0.9432, 0.045, 0.7957], ["O", 0.1078, 0.2387, 0.9338], ["Y", 0.6215, 0.4689, 0.5457], ["Ga", 0.9113, 0.4052, 0.6173], ["O", 0.2242, 0.3367, 0.5121], ["O", 0.007, 0.5336, 0.5979], ["O", 0.0802, 0.1914, 0.3574], ["Ga", 0.2992, 0.4022, 0.3862], ["O", 0.201, 0.4582, 0.0762], ["O", 0.6079, 0.7451, 0.9955], ["Y", 0.5938, 0.9891, 0.4083], ["O", 0.6411, 0.4906, 0.2814], ["Ga", 0.9437, 0.6375, 0.4908], ["Y", 0.0984, 0.844, 0.3842], ["O", 0.1645, 0.9821, 0.9561], ["Y", 0.6069, 0.5692, 0.0873], ["O", 0.9073, 0.0856, 0.0832], ["O", 0.105, 0.7338, 0.1151], ["O", 0.5531, 0.1127, 0.5755], ["Y", 0.1669, 0.438, 0.6646], ["O", 0.7043, 0.8312, 0.4842], ["O", 0.2854, 0.7302, 0.9711], ["Y", 0.3825, 0.3652, 0.0823], ["O", 0.5621, 0.8221, 0.2855], ["Y", 0.9489, 0.0808, 0.2823], ["O", 0.7074, 0.8572, 0.767], ["O", 0.4572, 0.8604, 0.5112], ["O", 0.8319, 0.2312, 0.259], ["O", 0.5056, 0.4354, 0.9422], ["O", 0.2996, 0.29, 0.7421], ["Y", 0.2437, 0.1376, 0.8644], ["Y", 0.7463, 0.1798, 0.1071], ["Y", 0.5806, 0.7856, 0.6376], ["Y", 0.6805, 0.8719, 0.1245], ["O", 0.7642, 0.4256, 0.6749], ["Ga", 0.8536, 0.9022, 0.4638], ["O", 0.4183, 0.9039, 0.0945], ["O", 0.2034, 0.5029, 0.8447], ["O", 0.9098, 0.8805, 0.3092], ["O", 0.0035, 0.7962, 0.8309], ["Y", 0.6351, 0.0299, 0.7989], ["Y", 0.8329, 0.3994, 0.3303], ["O", 0.0177, 0.3004, 0.6911], ["Y", 0.0413, 0.9105, 0.6782], ["O", 0.733, 0.6935, 0.1901]]}, "structure_after_r2scan": {"lattice_angstrom": [[11.484, -0.047, 0.061], [-0.047, 11.518, -0.028], [0.061, -0.028, 11.291]], "sites_fractional": [["O", 0.5383, 0.6359, 0.5119], ["Y", 0.4057, 0.2588, 0.5886], ["O", 0.7336, 0.1952, 0.7584], ["O", 0.667, 0.3191, 0.4323], ["Y", 0.2235, 0.8819, 0.0964], ["Y", 0.34, 0.6831, 0.4925], ["O", 0.8842, 0.4898, 0.167], ["Y", 0.255, 0.6095, 0.1815], ["O", 0.4939, 0.6735, 0.774], ["O", 0.1392, 0.9814, 0.2447], ["Y", 0.9755, 0.9588, 0.9607], ["O", 0.2702, 0.5555, 0.3652], ["Y", 0.4012, 0.51, 0.7916], ["O", 0.7815, 0.049, 0.4554], ["O", 0.287, 0.7828, 0.2901], ["Ga", 0.4164, 0.8702, 0.2617], ["Y", 0.0991, 0.1744, 0.5483], ["Y", 0.6626, 0.3751, 0.8376], ["O", 0.7992, 0.568, 0.4572], ["Y", 0.9271, 0.2296, 0.8522], ["O", 0.8448, 0.8381, 0.0315], ["O", 0.7317, 0.5365, 0.9328], ["Y", 0.1078, 0.6668, 0.9192], ["Ga", 0.5593, 0.355, 0.3125], ["O", 0.4547, 0.3844, 0.4387], ["O", 0.4272, 0.5466, 0.1477], ["O", 0.8953, 0.3075, 0.4932], ["O", 0.0105, 0.9987, 0.4996], ["O", 0.0233, 0.6643, 0.3515], ["Y", 0.489, 0.088, 0.1171], ["Y", 0.7961, 0.7244, 0.8888], ["O", 0.3597, 0.1803, 0.0176], ["Ga", 0.8682, 0.4732, 0.0049], ["O", 0.4181, 0.0277, 0.298], ["O", 0.9419, 0.789, 0.5494], ["O", 0.4639, 0.9332, 0.7617], ["O", 0.208, 0.829, 0.5515], ["O", 0.7891, 0.3128, 0.9748], ["O", 0.2902, 0.1181, 0.4951], ["Y", 0.3362, 0.9687, 0.6042], ["Y", 0.6638, 0.6807, 0.3653], ["Y", 0.7416, 0.1995, 0.5584], ["Ga", 0.1266, 0.3962, 0.9527], ["O", 0.9347, 0.6282, 0.9868], ["O", 0.5242, 0.3916, 0.6892], ["O", 0.3154, 0.3069, 0.2601], ["Y", 0.9244, 0.6895, 0.1756], ["O", 0.6265, 0.0441, 0.9836], ["Y", 0.4513, 0.802, 0.9123], ["Y", 0.2493, 0.1344, 0.3065], ["O", 0.1835, 0.0456, 0.6982], ["O", 0.653, 0.0386, 0.2234], ["O", 0.9794, 0.423, 0.8978], ["O", 0.5507, 0.2738, 0.1725], ["O", 0.3054, 0.5595, 0.629], ["O", 0.9463, 0.0449, 0.797], ["O", 0.1061, 0.239, 0.9369], ["Y", 0.6206, 0.4715, 0.5464], ["Ga", 0.9103, 0.4061, 0.619], ["O", 0.2243, 0.3371, 0.5145], ["O", 0.0059, 0.5347, 0.5998], ["O", 0.0818, 0.189, 0.36], ["Ga", 0.2985, 0.4045, 0.3873], ["O", 0.2029, 0.4534, 0.0804], ["O", 0.6101, 0.7451, 0.9956], ["Y", 0.5944, 0.9886, 0.4086], ["O", 0.64, 0.4919, 0.2803], ["Ga", 0.943, 0.6376, 0.4917], ["Y", 0.0968, 0.8445, 0.3836], ["O", 0.1652, 0.9798, 0.955], ["Y", 0.6063, 0.5699, 0.0868], ["O", 0.9045, 0.084, 0.0837], ["O", 0.1046, 0.735, 0.112], ["O", 0.5518, 0.1115, 0.5756], ["Y", 0.1645, 0.4393, 0.6662], ["O", 0.7032, 0.8333, 0.4852], ["O", 0.2882, 0.7273, 0.9722], ["Y", 0.3829, 0.3636, 0.0832], ["O", 0.5622, 0.8215, 0.284], ["Y", 0.9469, 0.0817, 0.2863], ["O", 0.7081, 0.8561, 0.7664], ["O", 0.4557, 0.8589, 0.5072], ["O", 0.8335, 0.2326, 0.2599], ["O", 0.5061, 0.4342, 0.9428], ["O", 0.298, 0.2901, 0.7439], ["Y", 0.2412, 0.1382, 0.8675], ["Y", 0.7462, 0.1797, 0.109], ["Y", 0.5773, 0.7869, 0.6395], ["Y", 0.6835, 0.8718, 0.1244], ["O", 0.763, 0.4295, 0.6764], ["Ga", 0.8532, 0.9022, 0.4658], ["O", 0.4194, 0.9038, 0.0933], ["O", 0.2039, 0.5028, 0.8474], ["O", 0.9074, 0.8798, 0.3081], ["O", 0.0035, 0.7963, 0.8295], ["Y", 0.6385, 0.0285, 0.7945], ["Y", 0.8303, 0.4017, 0.3295], ["O", 0.0154, 0.2995, 0.6893], ["Y", 0.0444, 0.9104, 0.6778], ["O", 0.7335, 0.6939, 0.189]]}, "run_times": ["r²SCAN and HSE06 on the channel's crystal in our DFT code (4 atoms): 11 s on 16 vCPUs (Intel Xeon).", "melt, quench and vibrations of the glass with PET-MAD, 6 runs (100 atoms): 1,269 to 1,953 s each on 4 vCPUs (AMD EPYC).", "r²SCAN relaxation of the glass in our DFT code, 6 runs (100 atoms): 99 to 642 s each on 16 vCPUs (AMD EPYC, Intel Xeon).", "levels of the glass in our DFT code, once with HSE06 and twice with dielectric-dependent PBE0, 6 runs (100 atoms): 203 to 307 s each on 16 vCPUs (AMD EPYC).", "melt and quench of the insulator on the channel with PET-MAD, 10 runs (287 atoms): 715 to 1,841 s each on 16 vCPUs (AMD EPYC, Intel Xeon).", "r²SCAN relaxation of the stack in our DFT code, 10 runs (377 atoms): 333 to 1,041 s each on 16 vCPUs (AMD EPYC, Intel Xeon)."]}